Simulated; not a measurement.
{"formula": "Hf2CoZn", "space_group": "P4/mmm", "property": "magnetic moments under pressure", "method": {"name": "r²SCAN, from cells of slightly less and more volume with the shape and atoms relaxed, at 0 K", "program": "dft", "known_error": "In our tests of r²SCAN on three strongly magnetic metals, the net moment's fall with pressure was within 12% of the measured one in two of them, but three times too small in YFe₂, and in 29 crystals whose d ln m/d ln V was 1 or more, another meta-GGA found no magnetic order in half, and typically differed by a factor of two in the rest."}, "notes": ["The values leave out spin–orbit coupling.", "The remaining notes are on the crystal's structure and ground state.", "r²SCAN puts the magnetic metals Cr, Fe and Co too low in energy beside many of their compounds, so one that has been made can seem unstable, most of all where that element is among its competing phases.", "r²SCAN can give a metal moments that are too large, or that the real one lacks, and can choose the wrong order."], "structure": {"cell": {"a": 3.21, "c": 6.54}, "sites": [["Hf", "2g", 0, 0, 0.2391], ["Co", "1c", 0.5, 0.5, 0], ["Zn", "1d", 0.5, 0.5, 0.5]], "relaxed_in": "r²SCAN", "starting_structure": "a calculated one from the Alexandria database"}, "values": {"log_moment_slope_with_log_volume": 1.01, "hydrostatic_bulk_modulus_GPa": 134}, "ground_state": {"method": "r²SCAN", "program": "dft", "energy_above_hull_meV_per_atom": 29, "magnetic_order": "antiferromagnetic"}, "notes_on_the_results": {"notes": ["With 2% less and more volume (steps of 0.02 in ln V), and the shape and atoms relaxed, in the same magnetic order, the pressure changes by +2.79 and −2.58 GPa, which is a bulk modulus of 134 GPa. Each 1% of volume changes a by 0.32% and c by 0.35%.", "The integral of the spin density's size, which is 0.49 μB per atom, changes by −2.00% when squeezed and by +2.04% when stretched, so d ln m/d ln V is 1.01."]}, "run_times": {"this_property": ["r²SCAN relaxation in a fixed cell, 5 runs (8 atoms, 676 k-points, spin-polarised): from 16 s (1 step) to 30 s (3 steps) on 16 vCPUs (AMD EPYC), summing to 2.1 min."]}}